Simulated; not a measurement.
{"formula": "Cs2PdBrCl5", "space_group": "I4mm", "property": "electric field gradients and quadrupole couplings", "method": {"name": "r²SCAN+rVV10", "program": "dft", "known_error": "In our tests on 74 crystals, 83 quadrupole couplings of various elements lay typically 10% from the measured ones, and within 25% four times in five, though small ones can be far off."}, "notes": ["The gradients are for atoms at rest. Vzz is the tensor's principal value of largest size. A coupling is the size of eQVzz/h, for the isotope's tabulated quadrupole moment Q (Stone, IAEA, INDC(NDS)-0833, 2021). A site's number counts its element's sites in the structure's order.", "The remaining notes are on the crystal's structure and ground state.", "In our tests on compounds of Rh, Ir, Pd, Pt or Au with oxygen or a halogen, the gap in r²SCAN+rVV10 was typically 30 to 50% narrower than HSE06's, which may itself be too wide."], "caution": "Some of these results are doubtful; see the notes after them.", "values": {"sites": {"Cs": {"Vzz_1e21_V_per_m2": -0.67, "asymmetry": 0.83, "isotope": "133Cs", "quadrupole_coupling_size_MHz": 0.056, "highest_NQR_line_MHz": 0.011}, "Pd": {"Vzz_1e21_V_per_m2": null}, "Br": {"Vzz_1e21_V_per_m2": 60.5, "asymmetry": 0.0, "isotope": "79Br", "quadrupole_coupling_size_MHz": 451, "highest_NQR_line_MHz": 226}, "Cl1": {"Vzz_1e21_V_per_m2": 26.5, "asymmetry": 0.0, "Vzz_axis": "along c (towards a neighbouring Pd)", "isotope": "35Cl", "quadrupole_coupling_size_MHz": 52.3, "highest_NQR_line_MHz": 26.2}, "Cl2": {"Vzz_1e21_V_per_m2": 27.0, "asymmetry": 0.01, "Vzz_axis": "at right angles to c (towards a neighbouring Pd)", "isotope": "35Cl", "quadrupole_coupling_size_MHz": 53.3, "highest_NQR_line_MHz": 26.7}}}, "structure": {"cell": {"a": 7.291, "c": 9.972}, "sites": [["Cs", "4b", 0, 0.5, 0], ["Pd", "2a", 0, 0, 0.2502], ["Br", "2a", 0, 0, 0.0023], ["Cl", "2a", 0, 0, 0.4862], ["Cl", "8c", 0.2266, 0.2266, 0.2499]], "relaxed_in": "r²SCAN+rVV10", "starting_structure": "a calculated one from the Alexandria database"}, "ground_state": {"method": "r²SCAN+rVV10", "program": "dft", "energy_above_hull_meV_per_atom": 2, "magnetic_order": "none"}, "notes_on_the_results": {"notes": ["In 10²¹ V/m², Vzz comes out as −0.16 (asymmetry 0.00) at Pd. That isn't given as a value, since it's what is left of large parts that cancel, on which our codes have disagreed.", "By Löwdin's projections, Cl1's p orbital along the axis of Vzz holds 1.52 electrons, and the two across it 1.91 each on average; Cl2's p orbital along the axis of Vzz holds 1.51 electrons, and the two across it 1.90 each on average. These counts move charge from anions to cations, so they compare only between sites with like neighbours, and to about 0.03 electron. In our tests such counts followed large changes of a gradient, but not always those of about 10%.", "Where the asymmetry is near 1, Vzz's sign and axis say little."]}, "run_times": {"this_property": ["r²SCAN+rVV10 single point with electric field gradients (9 atoms, 144 k-points): 18 s on 4 vCPUs (Intel Xeon).", "r²SCAN+rVV10 single point (9 atoms, 144 k-points): 25 s on 4 vCPUs (Intel Xeon).", "Together these used 2.9 vCPU-minutes."]}}